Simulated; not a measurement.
{"formula": "Cs3LaBi2S6", "space_group": "C2/m", "property": "electric field gradients and quadrupole couplings", "method": {"name": "r²SCAN+rVV10", "program": "dft", "known_error": "In our tests on 74 crystals, 83 quadrupole couplings of various elements lay typically 10% from the measured ones, and within 25% four times in five, though small ones can be far off."}, "notes": ["The gradients are for atoms at rest. Vzz is the tensor's principal value of largest size. A coupling is the size of eQVzz/h, for the isotope's tabulated quadrupole moment Q (Stone, IAEA, INDC(NDS)-0833, 2021, and for Bi arXiv:2503.19488). A site's number counts its element's sites in the structure's order. The gradients are calculated with harder PAW data than usual, which can change the gradients at elements other than Bi by about a tenth.", "Spin–orbit coupling is left out, which can move the gradients at and beside Bi. In our tests it moved some heavy elements' by next to nothing, and Bi's in Bi₂Se₃ by over half.", "The remaining notes are on the crystal's structure and ground state.", "Without spin–orbit coupling, the gap in r²SCAN+rVV10 of a compound of Pb, Bi or Po can be far wider than the real one, as it is in PbTe and Bi₂Te₃.", "With spin–orbit coupling a gap in r²SCAN+rVV10 is usually too narrow, so it needn't be nearer the real one than the gap without."], "values": {"sites": {"Cs1": {"Vzz_1e21_V_per_m2": -15.3, "asymmetry": 0.01, "isotope": "133Cs", "quadrupole_coupling_size_MHz": 1.27, "highest_NQR_line_MHz": 0.272}, "Cs2": {"Vzz_1e21_V_per_m2": -15.2, "asymmetry": 0.01, "isotope": "133Cs", "quadrupole_coupling_size_MHz": 1.26, "highest_NQR_line_MHz": 0.27}, "La": {"Vzz_1e21_V_per_m2": 7.07, "asymmetry": 0.02, "isotope": "139La", "quadrupole_coupling_size_MHz": 35.2, "highest_NQR_line_MHz": 7.55}, "Bi": {"Vzz_1e21_V_per_m2": -1.0, "asymmetry": 0.1, "Vzz_axis": "at 57° to its shortest bond (to S)", "isotope": "209Bi", "quadrupole_coupling_size_MHz": 10.2, "highest_NQR_line_MHz": 1.69}, "S1": {"Vzz_1e21_V_per_m2": -6.45, "asymmetry": 0.26, "isotope": "33S", "quadrupole_coupling_size_MHz": 10.8, "highest_NQR_line_MHz": 5.47}, "S2": {"Vzz_1e21_V_per_m2": -6.42, "asymmetry": 0.25, "isotope": "33S", "quadrupole_coupling_size_MHz": 10.8, "highest_NQR_line_MHz": 5.44}}}, "structure": {"cell": {"a": 7.289, "b": 12.623, "c": 8.4, "beta": 106.81}, "sites": [["Cs", "2a", 0, 0, 0], ["Cs", "4g", 0, 0.3333, 0], ["La", "2d", 0, 0.5, 0.5], ["Bi", "4h", 0, 0.1666, 0.5], ["S", "4i", 0.2251, 0, 0.6907], ["S", "8j", 0.2329, 0.3308, 0.691]], "relaxed_in": "r²SCAN+rVV10", "starting_structure": "a calculated one from the Alexandria database"}, "ground_state": {"method": "r²SCAN+rVV10", "program": "dft", "energy_above_hull_meV_per_atom": 0, "magnetic_order": "none"}, "notes_on_the_results": {"notes": ["By Löwdin's projections, Bi's p orbital along the axis of Vzz holds 0.70 electrons, and the two across it 0.70 each on average. These counts move charge from anions to cations, so they compare only between sites with like neighbours, and to about 0.03 electron. In our tests an imbalance of under 0.2 electron followed the gradient poorly."]}, "run_times": {"this_property": ["r²SCAN+rVV10 single point with electric field gradients (12 atoms, 100 k-points, 800 eV cutoff): 36 s on 16 vCPUs (Intel Xeon).", "r²SCAN+rVV10 single point (12 atoms, 100 k-points): 14 s on 16 vCPUs (Intel Xeon).", "Together these used 13 vCPU-minutes."]}}